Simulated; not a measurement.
{"formula": "Zr6IrZn5", "space_group": "Cmmm", "property": "orbital make-up of the electronic states", "method": {"name": "r²SCAN, with Löwdin's projections of the states", "program": "our DFT code", "known_error": "In our tests on 61 crystals, our DFT code and VASP agreed within 0.05 eV on a centre and 1 point on a share nine times in ten, but another choice of orbitals often changes a share by 10 to 60% of itself, and typically moves a centre by 0.1 eV, or by 0.3 for an early metal's d and 0.7 for a metal's p."}, "notes": ["Our DFT code projects the states on free atoms' orbitals, made orthogonal by Löwdin's method, and our own script averages over energy, so counts and shares are approximate.", "A shell's centre is the mean energy of the middle 80% of its filled states, over all its element's atoms, and its marks are the means around their 10% and 90% points. Its count includes its share of the bonds, so a formally empty shell has one too.", "In our tests against measurement (in arXiv:1505.05245 and arXiv:2007.11150), r²SCAN put the d states of Zn and Cd 1.6 to 3.2 eV too high.", "Energies are from the Fermi level, and states are counted down to −12 eV, or −17 for Zr 4d and Zn 3d. A shell may have gaps between its marks, so its centre is a mean and needn't be a level. Weight in a distant band can pull a mark far out, and the centre too.", "Densities of states are of both spins, and are converged to about 5%, except beside narrow peaks and in dips. Those at the Fermi level are averaged over about 0.1 eV, so beside a steep edge they take in its tail.", "The rest of the states lies in shells that aren't named, such as most elements' outer s, or in no orbital, as between the atoms. Most metals' empty p shells aren't projected on, so their neighbours' counts and shares take in part of that weight.", "These states are calculated without spin–orbit coupling, which would split Ir 5d."], "structure": {"cell": {"a": 4.68, "b": 14.109, "c": 6.625}, "sites": [["Zr", "4k", 0, 0, 0.249], ["Zr", "8n", 0, 0.335, 0.2488], ["Ir", "2b", 0.5, 0, 0], ["Zn", "2c", 0.5, 0, 0.5], ["Zn", "4i", 0, 0.1691, 0], ["Zn", "4j", 0, 0.1699, 0.5]], "relaxed_in": "r²SCAN", "starting_structure": "a calculated one from the Alexandria database"}, "values": {"filled_shells": {"Zr 4d": {"electrons_per_atom": 3.4, "centre_eV": -2.23, "lower_mark_eV": -5.3, "upper_mark_eV": -0.6}, "Ir 5d": {"electrons_per_atom": 7.9, "centre_eV": -3.61, "lower_mark_eV": -4.5, "upper_mark_eV": -2.4}, "Zn 3d": {"electrons_per_atom": 9.9, "centre_eV": -7.64, "lower_mark_eV": -7.8, "upper_mark_eV": -7.4}}, "states_at_the_fermi_level_per_eV_per_atom": 0.46, "mean_states_per_eV_per_atom_in_ranges_from_the_fermi_level": {"−1.5 to 0 eV": 0.6, "−0.3 to 0 eV": 0.27, "0 to 0.3 eV": 0.76, "0 to 1.5 eV": 0.94}, "shares_at_the_fermi_level_percent": {"Zr 4d": 76, "Ir 5d": 10, "Zn 3d": 1, "the rest": 13}, "states_at_the_fermi_level_per_eV_per_atom_of_its_element": {"Zr 4d": 0.7, "Ir 5d": 0.58, "Zn 3d": 0.008}}, "ground_state": {"method": "r²SCAN", "program": "our DFT code", "energy_above_hull_meV_per_atom": 38, "magnetic_order": "none"}, "notes_on_the_results": {"notes": ["Within 1.5 eV of the Fermi level the density of states, per eV and atom and averaged over about 0.1 eV, is highest (1.34) at +0.50 eV. Within 1.5 eV of the Fermi level it is lowest (0.20) at −0.25 eV."]}, "run_times": {"this_property": ["Our DFT code, r²SCAN single point with density of states (12 atoms, 384 k-points, 2,250-point k-mesh for the density of states): 48 s on 16 vCPUs (AMD EPYC)."]}}